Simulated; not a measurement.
{"formula": "TiTaVIr", "space_group": "Pmmm", "property": "plasma frequency and Fermi velocity", "method": {"name": "r²SCAN", "program": "The DFT code and BoltzTraP2 26.3.1", "known_error": "In our tests on 28 metals, its plasma frequencies missed the measured ones by 13% in the median and were mostly too high, most of all in the magnets Fe and FeSn, at 1.7 and 2.6 times the measured."}, "notes": ["BoltzTraP2 interpolated the bands from 2541 irreducible k-points. The sums over the Fermi surface are at 300 K, without spin–orbit coupling. The plasma frequency is Drude's, unscreened. All electrons are taken to have one mean free path λ, which isn't calculated. Correlations that make electrons heavier are left out.", "These are the figures of the magnetic order that is given, and can change much with that order.", "The remaining notes are on the crystal's structure and ground state.", "r²SCAN can give a metal moments that are too large, or that the real one lacks, and can choose the wrong order."], "values": {"plasma_frequency_eV": 3.6, "rms_fermi_velocity_1e5_m_per_s": 3.79, "resistivity_times_mean_free_path_1e-16_ohm_m2": 16.4, "lowest_plasma_frequency_eV": 3.41, "highest_plasma_frequency_eV": 3.77, "resistivity_times_mean_free_path_along_best_axis_1e-16_ohm_m2": 15.2, "resistivity_times_mean_free_path_along_worst_axis_1e-16_ohm_m2": 17.9}, "structure": {"cell": {"a": 3.083, "b": 4.348, "c": 4.553}, "sites": [["Ti", "1a", 0, 0, 0], ["Ta", "1g", 0, 0.5, 0.5], ["V", "1d", 0.5, 0, 0.5], ["Ir", "1f", 0.5, 0.5, 0]], "relaxed_in": "r²SCAN", "starting_structure": "a calculated one from the Alexandria database"}, "ground_state": {"method": "r²SCAN", "program": "dft", "energy_above_hull_meV_per_atom": 81, "magnetic_order": "antiferromagnetic"}, "notes_on_the_results": {"notes": ["The plasma frequency is 3.77 eV along c, 3.61 along b and 3.41 along a, with a root mean square of 3.60. On their own k-mesh, these sums have 0.53 states per eV and atom at the Fermi level.", "The resistivity times λ is 15.2 × 10⁻¹⁶ Ω m² along c, 16.3 along b and 17.9 along a, with a harmonic mean of 16.4."]}, "run_times": {"this_property": ["r²SCAN single point with band energies, 16 runs (16 atoms, 864 k-points, spin-polarised): from 70 s (bands at 65 k-points) to 3.8 min (bands at 424 k-points) on 16 vCPUs, summing to 41 min.", "BoltzTraP2, band interpolation and Boltzmann transport, 5 runs (16 atoms, 24 bands): from 3 s (65 irreducible k-points) to 45 s (2,541 irreducible k-points) on 4 vCPUs (AMD EPYC), summing to 69 s.", "Together these used 11 vCPU-hours."]}}